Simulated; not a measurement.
{"formula": "CdC4O4·2H2O", "space_group": "P2_1/c", "property": "Bader charges", "method": {"name": "r²SCAN+rVV10, with Bader's analysis of the density", "program": "our DFT code", "known_error": "In our tests on over 100 crystals, our DFT code's and VASP's mean charges of an element differed by 0.01 e in the median, and by about 0.3 e at most, in perchlorates, where our DFT code's match a calculation with all the electrons."}, "notes": ["Sites are numbered by element in the order of the structure's list, and are given only where an element's atoms differ by 0.05 e or more.", "A Bader charge is not an oxidation state: in a salt it's usually smaller, and in an alloy it also counts how the atoms share the space.", "Our own script averages the atoms' charges, and gives any maximum of the density on a bond between two like atoms of a non-metal or metalloid to those atoms.", "The remaining notes are on the crystal's structure and ground state.", "The gap in r²SCAN+rVV10 is typically 20 to 30% too narrow, by our tests."], "structure": {"cell": {"a": 8.256, "b": 11.976, "c": 6.132, "beta": 104.84}, "sites": [["Cd", "4e", 0.23, 0.1308, 0.1912], ["H", "4e", 0.0456, 0.5572, 0.7717], ["H", "4e", 0.2378, 0.5953, 0.8245], ["H", "4e", 0.257, 0.14, 0.6638], ["H", "4e", 0.4289, 0.1893, 0.623], ["C", "4e", 0.1591, 0.6561, 0.3364], ["C", "4e", 0.2263, 0.5446, 0.3172], ["C", "4e", 0.3192, 0.704, 0.3225], ["C", "4e", 0.3847, 0.5921, 0.2996], ["O", "4e", 0.0275, 0.6996, 0.3618], ["O", "4e", 0.1619, 0.5316, 0.8247], ["O", "4e", 0.1731, 0.055, 0.8202], ["O", "4e", 0.3027, 0.1958, 0.5744], ["O", "4e", 0.3756, 0.6987, 0.831], ["O", "4e", 0.4822, 0.0515, 0.2256]], "relaxed_in": "r²SCAN+rVV10", "starting_structure": "a measured one from the Crystallography Open Database"}, "values": {"mean_charges_e": {"Cd": 1.42, "H": 0.65, "C": 0.88, "O": -1.26}, "charges_of_unlike_sites_e": {"C1": 0.91, "C2": 0.82, "C3": 0.87, "C4": 0.92}, "mean_basin_volumes_Å3": {"Cd": 14.9, "H": 1.5, "C": 7.1, "O": 16.2}}, "ground_state": {"method": "r²SCAN+rVV10", "program": "our DFT code", "energy_above_hull_meV_per_atom": 207, "magnetic_order": "none"}, "run_times": {"this_property": ["Our DFT code, r²SCAN+rVV10 single point with Bader charges (60 atoms, 90 k-points): 49 s on 16 vCPUs (Intel Xeon)."]}}